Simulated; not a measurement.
{"formula": "Hf2Ni3As3", "space_group": "Pnma", "property": "electric field gradients and quadrupole couplings", "method": {"name": "r²SCAN", "program": "our DFT code", "known_error": "In our tests on 74 crystals, 83 quadrupole couplings of various elements lay typically 10% from the measured ones, and within 25% four times in five, though small ones can be far off."}, "notes": ["The gradients are for atoms at rest. Vzz is the tensor's principal value of largest size. A coupling is the size of eQVzz/h, for the isotope's tabulated quadrupole moment Q (Stone, IAEA, INDC(NDS)-0833, 2021). A site's number counts its element's sites in the structure's order.", "Spin–orbit coupling is left out, which can move the gradients at and beside Hf. In our tests it moved some heavy elements' by next to nothing, and Bi's in Bi₂Se₃ by over half."], "caution": "Some of these results are doubtful; see the notes after them.", "values": {"sites": {"Hf1": {"Vzz_1e21_V_per_m2": -8.3, "asymmetry": 0.66, "isotope": "177Hf", "quadrupole_coupling_size_MHz": 677, "highest_NQR_line_MHz": 138}, "Hf2": {"Vzz_1e21_V_per_m2": 6.11, "asymmetry": 0.08, "isotope": "177Hf", "quadrupole_coupling_size_MHz": 498, "highest_NQR_line_MHz": 107}, "Ni1": {"Vzz_1e21_V_per_m2": 1.05, "asymmetry": 0.27, "isotope": "61Ni", "quadrupole_coupling_size_MHz": 4.12, "highest_NQR_line_MHz": 2.08}, "Ni2": {"Vzz_1e21_V_per_m2": 3.1, "asymmetry": 0.14, "isotope": "61Ni", "quadrupole_coupling_size_MHz": 12.1, "highest_NQR_line_MHz": 6.09}, "Ni3": {"Vzz_1e21_V_per_m2": 1.73, "asymmetry": 0.03, "isotope": "61Ni", "quadrupole_coupling_size_MHz": 6.78, "highest_NQR_line_MHz": 3.39}, "As1": {"Vzz_1e21_V_per_m2": -4.47, "asymmetry": 0.3, "Vzz_axis": "at 59° to its shortest bond (to Ni)", "isotope": "75As", "quadrupole_coupling_size_MHz": 33.6, "highest_NQR_line_MHz": 17.1}, "As2": {"Vzz_1e21_V_per_m2": 4.24, "asymmetry": 0.86, "Vzz_axis": "towards a neighbouring Ni", "isotope": "75As", "quadrupole_coupling_size_MHz": 31.9, "highest_NQR_line_MHz": 17.8}, "As3": {"Vzz_1e21_V_per_m2": 4.25, "asymmetry": 0.47, "Vzz_axis": "at 55° to its shortest bond (to Ni)", "isotope": "75As", "quadrupole_coupling_size_MHz": 32.0, "highest_NQR_line_MHz": 16.6}}}, "structure": {"cell": {"a": 12.621, "b": 3.715, "c": 10.311}, "sites": [["Hf", "4c", 0.0051, 0.25, 0.1694], ["Hf", "4c", 0.2893, 0.25, 0.0718], ["Ni", "4c", 0.0154, 0.25, 0.5966], ["Ni", "4c", 0.2838, 0.25, 0.3628], ["Ni", "4c", 0.3346, 0.25, 0.7767], ["As", "4c", 0.1029, 0.25, 0.4001], ["As", "4c", 0.144, 0.25, 0.7593], ["As", "4c", 0.3755, 0.25, 0.5539]], "relaxed_in": "r²SCAN", "starting_structure": "a calculated one from the Materials Project"}, "ground_state": {"method": "r²SCAN", "program": "our DFT code", "energy_above_hull_meV_per_atom": 0, "magnetic_order": "none"}, "notes_on_the_results": {"notes": ["By Löwdin's projections, As1's p orbital along the axis of Vzz holds 1.33 electrons, and the two across it 1.31 each on average; As2's p orbital along the axis of Vzz holds 1.28 electrons, and the two across it 1.31 each on average; As3's p orbital along the axis of Vzz holds 1.29 electrons, and the two across it 1.32 each on average. These counts move charge from anions to cations, so they compare only between sites with like neighbours, and to about 0.03 electron. In our tests an imbalance of under 0.2 electron followed the gradient poorly.", "The gradient at Ni1, Ni2 and Ni3 is less sure than the known error says. In our repeats of gradients over 0.3 × 10²¹ V/m² that passed our other checks, our DFT code's and VASP's sizes differed by over a quarter at 17 of 48 sites of Ni and 12 of 44 of Ir, against 4% of all others.", "At Hf1, Hf2, Ni1, Ni2 and Ni3, a coarser mesh of k-points may change the gradient by up to a quarter, or by 0.04 × 10²¹ V/m² where it is small.", "Where the asymmetry is near 1, Vzz's sign and axis say little."]}, "run_times": {"this_property": ["Our DFT code, r²SCAN single point with electric field gradients, 2 runs (32 atoms): 58 s (126 k-points) and 69 s (216 k-points) on 16 vCPUs (AMD EPYC).", "Our DFT code, r²SCAN single point (32 atoms, 180 k-points): 91 s on 16 vCPUs (AMD EPYC).", "Together these used 58 vCPU-minutes."]}}